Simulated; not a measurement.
{"formula": "MnNbF6", "space_group": "Fm-3m", "property": "lattice thermal conductivity", "of": {"temperature_K": 300}, "method": {"name": "harmonic phonons by finite displacements in r²SCAN+U", "program": "Our DFT code for the forces and phonopy 4.13 for the interpolation, with our own scripts for the force constants and sums", "known_error": "In our tests of r²SCAN, 11 of 136 crystals with a measured structure had an imaginary mode, and in 7 crystals whose lowest mode was at 20i to 73i cm⁻¹, VASP's lay within 9 cm⁻¹ of it."}, "notes": ["Its magnetic state has less symmetry than its space group, as has any distortion that comes with it, which can split modes, and where it makes two kinds of one named point, the softer is listed.", "The remaining notes are on the crystal's structure and ground state.", "r²SCAN+U can choose the wrong magnetic order, or give one to a crystal that really has none."], "caution": "Some of these results are doubtful; see the notes after them.", "structure": {"cell": {"a": 8.183}, "sites": [["Mn", "4a", 0, 0, 0], ["Nb", "4b", 0.5, 0.5, 0.5], ["F", "24e", 0.2576, 0, 0]], "relaxed_in": "r²SCAN+U (U = 1.7 eV on Mn)", "starting_structure": "a calculated one from the Materials Cloud three-dimensional crystals database, as copied in the data set Massive Atomic Diversity"}, "values": {"conductivity_W_per_m_K": null}, "ground_state": {"method": "r²SCAN+U", "program": "our DFT code", "energy_above_hull_meV_per_atom": 7, "magnetic_order": "antiferromagnetic"}, "notes_on_the_results": {"notes": ["No conductivity was calculated, since the Boltzmann equation needs every phonon to be real.", "There are imaginary modes at 4 of the 4 wavevectors that were calculated. The lowest calculated mode is 80i cm⁻¹ at X. It has 100% of its kinetic energy on F. F moves furthest. So the crystal would distort at 0 K, unless zero-point motion prevents it. Heat can make such a structure stable, which harmonic phonons can't show.", "The remaining notes are on the crystal's structure and ground state.", "The crystal lies 7 meV per atom above another structure of this formula, a measured one (COD 1507759) in space group R-3.", "In its magnetic order, a distortion strains the crystal by up to 0.2% and shifts atoms by up to 0.05 Å, which is averaged out in the structure that is given.", "The crystal has moments on Nb, which has no U, and in our tests on such compounds the gap in r²SCAN+U was typically a third of HSE06's."]}, "run_times": {"this_property": ["Our DFT code, r²SCAN+U single point, 25 runs (spin-polarised): from 11 s (16 atoms, 256 k-points) to 5.1 min (32 atoms, 128 k-points) on 16 vCPUs, summing to 37 min.", "Our DFT code, PBEsol+U single point, 5 runs (16 atoms, spin-polarised): from 6 s (36 k-points) to 8 s (150 k-points) on 4 vCPUs (AMD EPYC), summing to 33 s.", "Our DFT code, PBEsol+U search for the lowest filling of the orbitals, 2 runs (16 atoms, 8 k-points, spin-polarised, light settings): 3 to 16 s each on 4 vCPUs (AMD EPYC).", "Our DFT code, PBEsol+U relaxation (16 atoms, 36 k-points, spin-polarised, 7 steps): 11 s on 4 vCPUs (AMD EPYC).", "Our DFT code, PBEsol+U single point with band energies, 3 runs (16 atoms, 150 k-points, spin-polarised): from 9 s (bands at 66 k-points) to 12 s (bands at 36 k-points) on 16 vCPUs, summing to 31 s.", "Our DFT code, PBEsol+U DFPT permittivity and Born charges with their ground state (16 atoms, 64 k-points, 64-point k-mesh for the field's response in a reduced basis, spin-polarised): 95 s on 16 vCPUs (AMD EPYC).", "phonopy, phonon spectrum and thermal properties from given force constants (8 atoms): 3 s on 4 vCPUs (AMD EPYC).", "phonopy, phonon density of states from given force constants (8 atoms): 2 s on 4 vCPUs (AMD EPYC).", "Together these used 10 vCPU-hours."]}}